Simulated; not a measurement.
{"formula": "Ni3AsSe", "space_group": "Pmc2_1", "property": "electric field gradients and quadrupole couplings", "method": {"name": "r²SCAN", "program": "our DFT code", "known_error": "In our tests on 74 crystals, 83 quadrupole couplings of various elements lay typically 10% from the measured ones, and within 25% four times in five, though small ones can be far off."}, "notes": ["The gradients are for atoms at rest. Vzz is the tensor's principal value of largest size. A coupling is the size of eQVzz/h, for the isotope's tabulated quadrupole moment Q (Stone, IAEA, INDC(NDS)-0833, 2021). A site's number counts its element's sites in the structure's order."], "caution": "Some of these results are doubtful; see the notes after them.", "structure": {"cell": {"a": 3.701, "b": 6.693, "c": 5.958}, "sites": [["Ni", "2a", 0, 0.0796, 0], ["Ni", "2a", 0, 0.3014, 0.3839], ["Ni", "2b", 0.5, 0.185, 0.6481], ["As", "2b", 0.5, 0.1402, 0.2544], ["Se", "2a", 0, 0.3657, 0.7683]], "relaxed_in": "r²SCAN", "starting_structure": "a calculated one from the Alexandria database"}, "values": {"sites": {"Ni1": {"Vzz_1e21_V_per_m2": -1.37, "asymmetry": 0.66, "isotope": "61Ni", "quadrupole_coupling_size_MHz": 5.38, "highest_NQR_line_MHz": 2.88}, "Ni2": {"Vzz_1e21_V_per_m2": -3.04, "asymmetry": 0.99, "isotope": "61Ni", "quadrupole_coupling_size_MHz": 11.9, "highest_NQR_line_MHz": 6.87}, "Ni3": {"Vzz_1e21_V_per_m2": -1.98, "asymmetry": 0.79, "isotope": "61Ni", "quadrupole_coupling_size_MHz": 7.76, "highest_NQR_line_MHz": 4.27}, "As": {"Vzz_1e21_V_per_m2": 11.2, "asymmetry": 0.29, "Vzz_axis": "at 72° to its shortest bond (to Ni)", "isotope": "75As", "quadrupole_coupling_size_MHz": 83.9, "highest_NQR_line_MHz": 42.6}, "Se": {"Vzz_1e21_V_per_m2": -4.79, "asymmetry": 0.51}}}, "ground_state": {"method": "r²SCAN", "program": "our DFT code", "energy_above_hull_meV_per_atom": 49, "magnetic_order": "none"}, "notes_on_the_results": {"notes": ["By Löwdin's projections, As's p orbital along the axis of Vzz holds 1.20 electrons, and the two across it 1.30 each on average. These counts move charge from anions to cations, so they compare only between sites with like neighbours, and to about 0.03 electron. In our tests an imbalance of under 0.2 electron followed the gradient poorly.", "The gradient at Ni1, Ni2 and Ni3 is less sure than the known error says. In our repeats of gradients over 0.3 × 10²¹ V/m² that passed our other checks, our DFT code's and VASP's sizes differed by over a quarter at 17 of 48 sites of Ni and 12 of 44 of Ir, against 4% of all others.", "At Ni1, Ni2, Ni3 and Se, a coarser mesh of k-points may change the gradient by up to a quarter, or by 0.04 × 10²¹ V/m² where it is small.", "Where the asymmetry is near 1, Vzz's sign and axis say little."]}, "run_times": {"this_property": ["Our DFT code, r²SCAN single point with electric field gradients, 2 runs (10 atoms): 36 s (1,232 k-points) and 64 s (2,700 k-points) on 16 vCPUs (AMD EPYC).", "Our DFT code, r²SCAN single point (10 atoms, 600 k-points): 77 s on 4 vCPUs (AMD EPYC).", "Together these used 32 vCPU-minutes."]}}